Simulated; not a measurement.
{"material": "amorphous HfO₂", "defect": "Na in place of Hf", "method": "These results are calculated by density functional theory, in the hybrid HSE06 unless a key names another functional. The film is modelled by 6 periodic cells, with no surface, which were chosen from 12 for a low energy and a wide gap. First the learned potential PET-MAD-S 1.6 quenched them from the melt at about 70 K/ps, with springs to keep hot anions from pairing. r²SCAN then aged each by keeping whichever of over 100 local disturbances lowered it, and r²SCAN+rVV10 relaxed it to zero stress. Plain r²SCAN then relaxed its atoms once more. Each site is a random Hf atom of a cell. The film only relaxes about the defect, and isn't melted or annealed with it, so an impurity that was there during growth may be bonded otherwise. Our plane-wave PAW DFT code relaxed each charge at fixed volume and spin, first in r²SCAN (500 eV) from distorted starts and from the neighbouring charges' structures, and then in HSE06 (450 eV) from the best of those, at Γ. Spin–orbit coupling and zero-point motion are left out. Charged cells have Kumagai and Oba's correction, and vertical levels that of Gake et al., both in our own code, with the film's dielectric constants from perturbation theory in r²SCAN, at Γ in one to three of its cells.", "known_error": "In our tests, mostly on vacancies, H and main-group guests in oxides and nitrides, a site's thermodynamic level in HSE06 moved by 0.05 eV in VASP at the same structures (root mean square), by 0.2 in a cell four times as large, and by 0.2 with 60% more starts, which moved a mean of six sites by 0.1. Most hardly moved, and a few by 1 eV or more. Those starts moved HSE06's vertical levels by 0.4 eV, and formation energies in both HSE06 and r²SCAN by 0.2, apart from two sites in Si₃N₄. Where we compared them, HSE06's gaps of such cells lay from about 1.5 eV under measured ones (SiO₂ and AlN) to about 1 over (Nb₂O₅), so whether a level near an edge is in a real film's gap isn't settled.", "check_against_measurements": "In HSE06, eleven vertical levels in amorphous oxides were 0.9 eV from measured absorption, photoemission and detrapping energies (root mean square), which misses our bar of 0.6, though an absorption also has the attraction that these leave out. The error in a change was 1.2 eV, against 2.1 for predicting none. HSE06's thermodynamic levels in two silicate glasses failed against redox potentials in melts: under 80% of pairs were in order, and changes were worse than predicting none. A melt compensates each charge and these cells don't, and the errors follow the defect's charge, by about 1 eV for each unit.", "warnings": [], "definitions": "A level is the Fermi level at which two relaxed charges are equal in energy, whatever barrier lies between them. A vertical level keeps the atoms of its first charge, and has no attraction between electron and hole. Each method's edges are its own highest filled and lowest empty levels of the same cell with nothing added. They can be tail states, and they and the film's own traps can lie on the miscoordinated atoms that a fast quench leaves. U is the level at which a charge gains an electron less that at which it loses one. It is given only at sites where every carrier is on or beside the defect, and the spin on the Na changes in both steps with no bond between anions made or broken, so its mean needn't be the difference of the mean levels. A carrier counts as spread if under about half of it lies in a sphere of 15 atoms' volume. So small a cell can't hold a shallow, hydrogen-like state. A state with no unpaired electron is spin-restricted. Each method has its own state of each charge, which is the lowest that it found, except that one with a spread carrier has to be 0.7 eV lower to count, and one with a carrier trapped elsewhere 0.5 eV. Charges that weren't tried can be lower, as the film itself can trap further carriers. A bond is any contact within 0.45 Å of the covalent radii's sum that no third atom bridges at over 80°. Formation energies have the Fermi level at the method's own valence edge, and exchange atoms with bcc Na and hcp Hf. They leave out what the glass itself gained, where undoing the defect shows a gain. If the Na held all the change, its formal valence would be the charge plus 4. An atom's spin or share is that in its Voronoi cell.", "charges_tried": ["−1", "−2", "−3"], "site": "4 of 6", "place_angstrom": [1.5, 8.84, 3.81], "bonds_of_the_Hf_that_was_there_in_r2scan": "O at 1.99, O at 2.01, O at 2.02, O at 2.11, O at 2.12, O at 2.21 Å", "the_host_cells_atoms_by_number_of_bonds_in_r2scan": {"Hf": {"5": 1, "6": 12, "7": 23}, "O": {"2": 1, "3": 48, "4": 23}}, "structure_before_relaxing_made_from_the_r2scan_host": {"lattice_angstrom": [[10.731, 0.354, -0.204], [0.352, 11.184, -0.263], [-0.196, -0.263, 11.079]], "positions_angstrom": {"Hf1": [8.15, 4.39, 10.36], "Hf2": [6.52, 8.17, 0.96], "Hf3": [5.05, 9.75, 4.28], "Hf4": [5.68, 4.62, 1.51], "Hf5": [9.13, 2.59, 6.93], "Hf6": [9.93, 0.0, 9.22], "Hf7": [9.82, 0.9, 3.98], "Hf8": [9.76, 9.43, 1.29], "Hf9": [4.0, 7.22, 2.78], "Hf10": [4.37, 0.43, 7.4], "Hf11": [1.1, 4.89, 3.71], "Hf12": [6.21, 9.71, 9.57], "Hf13": [2.88, 9.16, 7.96], "Hf14": [6.88, 1.65, 9.15], "Hf15": [8.8, 4.62, 2.67], "Hf16": [0.75, 5.02, 8.54], "Hf17": [2.84, 2.95, 1.49], "Hf18": [4.22, 3.53, 9.6], "Hf19": [8.93, 1.56, 1.19], "Hf20": [5.09, 0.73, 1.25], "Hf21": [7.72, 10.66, 6.11], "Hf22": [0.79, 6.07, 0.69], "Hf23": [3.02, 6.62, 5.92], "Hf24": [3.48, 6.77, 10.52], "Hf25": [1.32, 0.41, 6.57], "Hf26": [8.81, 7.66, 9.38], "Hf27": [3.44, 3.35, 5.3], "Hf28": [8.58, 8.11, 4.08], "Hf29": [6.67, 1.88, 3.67], "Hf30": [6.2, 4.93, 4.94], "Hf31": [9.03, 5.56, 6.01], "Hf32": [1.25, 0.03, 1.23], "Hf33": [10.7, 8.42, 6.75], "Hf34": [1.67, 1.64, 9.66], "Hf35": [5.88, 6.75, 8.15], "O36": [5.63, 9.95, 0.49], "O37": [5.1, 6.67, 1.01], "O38": [7.47, 6.11, 9.5], "O39": [10.81, 1.42, 2.28], "O40": [2.19, 3.48, 8.79], "O41": [7.95, 0.95, 5.09], "O42": [9.07, 11.05, 2.36], "O43": [10.54, 1.93, 5.62], "O44": [8.76, 2.49, 3.21], "O45": [7.03, 6.04, 6.59], "O46": [2.13, 6.72, 3.82], "O47": [0.91, 9.97, 7.49], "O48": [4.83, 2.74, 2.04], "O49": [7.5, 5.55, 1.09], "O50": [7.88, 6.13, 4.14], "O51": [3.53, 10.28, 5.97], "O52": [2.49, 0.38, 8.3], "O53": [5.38, 7.78, 9.98], "O54": [5.5, 0.1, 5.78], "O55": [1.67, 4.58, 1.75], "O56": [1.22, 2.21, 0.44], "O57": [6.34, -0.13, 8.14], "O58": [2.55, 7.16, 1.2], "O59": [5.06, 2.26, 8.2], "O60": [8.18, 8.28, 2.1], "O61": [4.12, 7.58, 7.42], "O62": [6.98, 1.55, 1.65], "O63": [10.22, 4.3, 7.11], "O64": [2.44, 3.2, 3.6], "O65": [2.91, 1.73, 6.24], "O66": [9.73, 9.28, 8.5], "O67": [1.78, 5.71, 10.11], "O68": [10.23, 11.03, 0.0], "O69": [3.05, 0.75, 1.72], "O70": [9.72, 6.76, 7.74], "O71": [7.91, 3.78, 5.74], "O72": [10.1, 5.19, 10.02], "O73": [3.5, 1.85, 10.62], "O74": [8.49, 0.78, 7.7], "O75": [9.36, 9.54, 5.64], "O76": [4.84, 5.41, 3.28], "O77": [4.58, 10.01, 8.48], "O78": [1.73, 8.3, 5.84], "O79": [1.09, 10.66, 4.57], "O80": [3.34, 9.27, 3.18], "O81": [6.86, 3.97, 3.11], "O82": [3.91, 4.5, 0.41], "O83": [5.89, 0.49, 10.49], "O84": [5.64, 8.46, 2.71], "O85": [1.08, 9.51, 1.84], "O86": [5.39, 2.95, 4.89], "O87": [10.1, 4.61, 4.29], "O88": [6.19, 3.38, 10.49], "O89": [7.15, 8.39, 8.21], "O90": [10.33, 7.99, -0.09], "O91": [2.65, 8.36, 9.71], "O92": [4.42, 7.64, 4.81], "O93": [6.98, 9.12, 4.89], "O94": [10.78, 1.75, 8.21], "O95": [1.06, -0.29, 10.27], "O96": [4.49, 5.06, 6.08], "O97": [8.91, 12.51, 9.95], "O98": [8.02, 9.16, -0.31], "O99": [4.52, 5.47, 9.13], "O100": [-0.42, 8.39, 3.39], "O101": [1.52, 6.6, 7.56], "O102": [5.43, 0.21, 3.24], "O103": [2.0, 4.79, 5.6], "O104": [8.94, 3.34, 11.97], "O105": [10.29, 6.02, 2.15], "O106": [8.04, 3.32, 8.59], "O107": [10.03, 7.14, 5.25], "Na108": [1.5, 8.84, 3.81]}}, "gap_in_hse06_ev": 5.55, "gap_in_r2scan_ev": 4.42, "levels": [{"charges": "−1/−2", "above_valence_edge_in_hse06_ev": 2.25, "below_conduction_edge_in_hse06_ev": 3.3, "above_valence_edge_in_r2scan_ev": 1.58, "notes_on_hse06": ["Here the spin changes on the atoms beside the Na, and hardly on the Na itself."]}, {"charges": "−2/−3", "above_valence_edge_in_hse06_ev": 1.33, "below_conduction_edge_in_hse06_ev": 4.22, "above_valence_edge_in_r2scan_ev": 0.66, "notes_on_hse06": ["Here the spin changes on the atoms beside the Na, and hardly on the Na itself."]}, {"charges": "−1/−3", "above_valence_edge_in_hse06_ev": 1.79, "below_conduction_edge_in_hse06_ev": 3.76, "above_valence_edge_in_r2scan_ev": 1.12}], "vertical_levels": [{"from_charge": "−2", "to_charge": "−3", "above_valence_edge_in_hse06_ev": 3.36, "below_conduction_edge_in_hse06_ev": 2.19}], "states_in_hse06": [{"charge": "−1", "unpaired_electrons": 0, "carriers": "on or beside the defect", "lowest_of_the_charges_tried_at_fermi_levels": "below 1.79 eV", "formation_energy_in_r2scan_ev": 10.09, "correction_included_in_hse06_ev": 0.36, "bonds_of_the_added_Na": "O at 2.14, O at 2.15, O at 2.23, O at 2.34, O at 2.35, O at 2.36 Å", "new_bonds_between_anions": ["O80–O92 at 1.46 Å"], "other_minima": [{"uncorrected_energy_over_this_in_hse06_ev": -0.34, "unpaired_electrons": 0, "carriers": "some trapped elsewhere in the film"}], "unpaired_electrons_tried_in_either_method": [0, 2], "starts": {"HSE06": 4, "r²SCAN": 29}, "largest_force_ev_per_angstrom": 0.015, "relaxed_positions_of_atoms_that_moved_over_0.15_angstrom": {"Hf3": [5.14, 9.96, 4.22], "Hf7": [9.86, 0.57, 3.91], "Hf16": [0.73, 4.86, 8.64], "Hf23": [2.87, 6.47, 6.02], "Hf25": [1.38, 0.34, 6.37], "O41": [7.99, 0.79, 5.0], "O42": [8.85, 11.2, 2.1], "O43": [10.45, 1.74, 5.62], "O46": [2.29, 6.44, 3.93], "O62": [6.93, 1.77, 1.56], "O75": [9.2, 9.38, 5.91], "O78": [1.84, 8.23, 6.17], "O79": [1.29, 10.72, 4.41], "O80": [3.36, 8.84, 3.84], "O84": [5.46, 8.56, 2.63], "O85": [1.0, 9.39, 1.75], "O91": [2.62, 8.25, 9.52], "O92": [4.16, 7.99, 4.72], "O94": [10.71, 1.86, 8.37], "O100": [-0.81, 9.16, 3.63], "O101": [1.46, 6.3, 7.54], "O103": [1.99, 4.59, 5.64], "Na108": [1.24, 8.55, 3.92]}}, {"charge": "−2", "unpaired_electrons": 1, "carriers": "on or beside the defect", "formation_energy_in_r2scan_ev": 11.68, "correction_included_in_hse06_ev": 0.84, "bonds_of_the_added_Na": "O at 2.11, O at 2.25, O at 2.29, O at 2.31, O at 2.35, O at 2.65 Å", "atoms_with_most_spin": [{"atom": "O80", "spin": 0.66, "from_the_added_atom_angstrom": 2.6, "bonds": "Hf at 2.14, Hf at 2.23, Na at 2.65 Å"}, {"atom": "O69", "spin": 0.31, "from_the_added_atom_angstrom": 4.7, "bonds": "Hf at 2.06, Hf at 2.14, Hf at 2.40 Å"}], "other_minima": [{"uncorrected_energy_over_this_in_hse06_ev": -0.18, "unpaired_electrons": 1, "carriers": "some trapped elsewhere in the film"}, {"uncorrected_energy_over_this_in_hse06_ev": 0.05, "unpaired_electrons": 1}, {"uncorrected_energy_over_this_in_hse06_ev": 2.96, "unpaired_electrons": 1, "carriers": "some trapped elsewhere in the film"}], "unpaired_electrons_tried_in_either_method": [1], "starts": {"HSE06": 5, "r²SCAN": 15}, "largest_force_ev_per_angstrom": 0.021, "relaxed_positions_of_atoms_that_moved_over_0.15_angstrom": {"Hf2": [6.4, 8.3, 0.95], "Hf3": [4.86, 9.96, 4.16], "Hf7": [9.8, 0.54, 3.99], "Hf8": [9.53, 9.44, 1.32], "Hf9": [4.05, 7.1, 2.85], "Hf16": [0.74, 4.95, 8.74], "Hf17": [2.79, 3.16, 1.45], "Hf20": [5.07, 0.9, 1.13], "Hf22": [0.96, 6.67, 1.07], "Hf26": [8.79, 7.51, 9.4], "Hf29": [6.8, 1.84, 3.54], "Hf30": [6.32, 4.84, 4.96], "Hf32": [1.38, -0.52, 1.48], "O36": [5.56, 10.08, 0.41], "O37": [5.26, 6.62, 1.01], "O38": [7.32, 6.07, 9.53], "O39": [10.89, 0.98, 2.28], "O40": [2.2, 3.49, 8.94], "O41": [7.92, 0.79, 4.97], "O42": [8.75, 11.19, 2.11], "O43": [10.42, 1.83, 5.6], "O44": [8.92, 2.39, 3.15], "O46": [2.25, 6.59, 3.9], "O49": [7.63, 5.45, 1.12], "O55": [1.86, 4.93, 1.83], "O56": [1.21, 2.62, 0.38], "O58": [2.89, 7.42, 1.22], "O60": [8.02, 8.24, 2.17], "O62": [6.97, 1.82, 1.48], "O66": [9.84, 9.17, 8.67], "O67": [1.59, 5.91, 10.35], "O68": [10.28, 10.88, 0.03], "O69": [2.98, 0.77, 1.57], "O72": [9.85, 5.32, 9.82], "O75": [9.16, 9.4, 5.93], "O76": [5.01, 5.42, 3.3], "O78": [1.82, 8.26, 6.2], "O80": [3.14, 10.23, 2.77], "O84": [5.35, 8.64, 2.61], "O85": [0.87, 8.78, 1.69], "O90": [10.03, 7.82, 0.04], "O92": [4.1, 8.04, 4.65], "O93": [6.87, 9.2, 4.78], "O95": [1.07, -0.25, 10.51], "O100": [-0.85, 9.14, 3.61], "O101": [1.49, 6.34, 7.58], "O102": [5.44, 0.33, 3.12], "O105": [10.38, 6.13, 2.27], "Na108": [1.39, 8.67, 3.99]}}, {"charge": "−3", "unpaired_electrons": 0, "lowest_of_the_charges_tried_at_fermi_levels": "above 1.79 eV", "formation_energy_in_r2scan_ev": 12.34, "correction_included_in_hse06_ev": 1.41, "bonds_of_the_added_Na": "O at 2.11, O at 2.24, O at 2.31, O at 2.31, O at 2.40, O at 2.47 Å", "unpaired_electrons_tried_in_either_method": [0], "starts": {"HSE06": 2, "r²SCAN": 11}, "largest_force_ev_per_angstrom": 0.014, "relaxed_positions_of_atoms_that_moved_over_0.15_angstrom": {"Hf2": [6.39, 8.31, 0.97], "Hf3": [4.77, 9.9, 4.19], "Hf7": [9.8, 0.54, 4.01], "Hf8": [9.52, 9.48, 1.29], "Hf9": [4.04, 7.11, 2.88], "Hf16": [0.76, 4.91, 8.75], "Hf17": [2.81, 3.19, 1.44], "Hf20": [5.07, 0.93, 1.14], "Hf22": [0.96, 6.71, 1.07], "Hf26": [8.78, 7.49, 9.41], "Hf29": [6.82, 1.84, 3.53], "Hf30": [6.32, 4.84, 4.95], "Hf32": [1.65, -0.53, 1.71], "Hf34": [1.67, 1.55, 9.85], "O36": [5.51, 10.09, 0.42], "O37": [5.26, 6.62, 1.03], "O38": [7.32, 6.04, 9.52], "O39": [10.9, 0.86, 2.26], "O41": [7.92, 0.82, 5.02], "O42": [8.72, 11.22, 2.18], "O44": [8.96, 2.39, 3.15], "O46": [2.25, 6.63, 3.94], "O47": [0.86, 10.02, 7.63], "O48": [4.8, 2.87, 1.99], "O49": [7.65, 5.44, 1.1], "O55": [1.94, 5.01, 1.87], "O56": [1.24, 2.8, 0.33], "O58": [2.9, 7.46, 1.22], "O60": [8.03, 8.26, 2.17], "O62": [6.99, 1.86, 1.48], "O66": [9.81, 9.16, 8.67], "O67": [1.58, 5.91, 10.36], "O68": [9.89, 10.9, -0.09], "O69": [3.0, 0.95, 1.56], "O72": [9.85, 5.29, 9.8], "O75": [9.2, 9.44, 5.92], "O76": [5.01, 5.42, 3.3], "O78": [1.82, 8.25, 6.23], "O79": [1.04, 10.63, 4.79], "O80": [3.15, 10.0, 2.96], "O82": [3.97, 4.63, 0.3], "O84": [5.37, 8.62, 2.65], "O85": [0.85, 8.83, 1.6], "O90": [10.0, 7.81, 0.04], "O92": [4.2, 7.93, 4.73], "O95": [0.94, -0.2, 10.65], "O97": [8.99, 12.66, 9.93], "O98": [7.88, 9.08, -0.3], "O100": [-0.82, 9.15, 3.59], "O101": [1.49, 6.32, 7.6], "O102": [5.44, 0.37, 3.1], "O104": [9.12, 3.35, 11.98], "O105": [10.4, 6.14, 2.27], "Na108": [1.42, 8.71, 4.0]}}]}